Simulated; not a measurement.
{"formula": "TlCeF5", "space_group": "Immm", "property": "effective masses", "method": {"name": "r²SCAN without spin–orbit coupling or phonons, as the bare bands' conductivity masses, averaged over each edge's carriers at 300 K", "program": "The DFT code and BoltzTraP2 26.3.1"}, "notes": ["A carrier's mass is the harmonic mean over directions.", "The distance to the next band is the least at one k-point, among the states within 0.1 eV of the edge.", "Spin–orbit coupling on its heavy atoms can change the masses markedly.", "Values are capped at 50 mₑ. A heavier mass is only rough, and the interpolation's noise can make it far too light.", "Coordinates of k are in the reciprocal axes of the conventional cell.", "The remaining notes are on the crystal's structure and ground state.", "Without spin–orbit coupling, the gap in r²SCAN of a halide of Tl or Pb is typically about 10% too narrow."], "caution": "Some of these results are doubtful; see the notes after them.", "structure": {"cell": {"a": 4.556, "b": 7.709, "c": 9.6}, "sites": [["Tl", "2a", 0, 0, 0], ["Ce", "2c", 0.5, 0.5, 0], ["F", "2d", 0.5, 0, 0.5], ["F", "4h", 0, 0.2777, 0.5], ["F", "4i", 0, 0, 0.2808]], "relaxed_in": "r²SCAN", "starting_structure": "a calculated one from the Alexandria database"}, "values": {"electron_mass_mₑ": "over 50", "electron_masses_by_direction_mₑ": {"along a": "over 50", "along b": "over 50", "along c": "over 50"}, "electron_density_of_states_mass_mₑ": "over 50", "conduction_bottom_at": "zone-boundary point k = (0.5, 0.5, 0.5)", "distance_to_the_next_conduction_band_eV": 0.15, "hole_mass_mₑ": 2.4, "hole_masses_by_direction_mₑ": {"along c": 1.3, "along a": 1.9, "along b": "over 50"}, "hole_density_of_states_mass_mₑ": 5.6, "effective_density_of_valence_states_at_300_K_per_cm3": 3.3e+20, "valence_top_at": "zone-boundary point k = (0.5, 0, 0.5)", "distance_to_the_next_valence_band_eV": 1.62}, "ground_state": {"method": "r²SCAN", "program": "dft", "energy_above_hull_meV_per_atom": 101, "magnetic_order": "none"}, "notes_on_the_results": {"notes": ["The conduction band comes within 0.02 eV of its bottom at the zone-boundary point k = (0.5, 0, 0.5) too.", "Electrons, whose edge lies at the zone-boundary point k = (0.5, 0.5, 0.5): 700 mₑ along a, 81000 along b and 96000 along c, with a harmonic mean of 2100. Their band comes within 0.02 eV of that edge at the zone-boundary point k = (0.5, 0, 0.5), where the gap counts as direct. Their density-of-states mass, with all bands and valleys, is 53 mₑ. At the edge's own wavevector, the next band lies 0.16 eV higher. Among the states within 0.1 eV of the edge, that vertical distance falls to about 0.15 eV.", "Holes, whose edge lies at the zone-boundary point k = (0.5, 0, 0.5): 1.33 mₑ along c, 1.93 along a and 150 along b, with a harmonic mean of 2.35. Their density-of-states mass, with all bands and valleys, is 5.58 mₑ. At the edge's own wavevector, the next band lies 1.72 eV lower. Among the states within 0.1 eV of the edge, that vertical distance falls to about 1.62 eV.", "The conduction band may be cerium's 4f, which r²SCAN misplaces.", "The remaining notes are on the crystal's structure and ground state.", "The crystal lies 101 meV per atom above another structure of this formula, one from the Materials Project in space group P2_1/c."], "on_the_method": {"known_error": "We have no test on bands as narrow as its electrons', whose masses depend strongly on the functional, and whose real carriers often hop as small polarons."}}, "run_times": {"this_property": ["r²SCAN single point with band energies, 2 runs (7 atoms, 72 k-points): 10 s (bands at 71 k-points) and 12 s (bands at 1 k-point) on 4 vCPUs (AMD EPYC).", "r²SCAN single point with band energies, 4 runs (7 atoms, 72 k-points): from 5 s (bands at 283 k-points) to 9 s (bands at 257 k-points) on 16 vCPUs (AMD EPYC), summing to 27 s.", "BoltzTraP2, band interpolation and Boltzmann transport (7 atoms, 6 bands, 579 irreducible k-points): 6 s on 4 vCPUs (Intel Xeon).", "Together these used 9.1 vCPU-minutes."]}}